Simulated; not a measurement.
{"material": "amorphous Ta₀.₉Sm₀.₁O₂.₄ on monolayer WS₂", "family": "amorphous insulators on monolayer channels", "design": {"channel": "WS2", "host": "Ta", "guest": "Sm", "share": 0.1, "nitrogen": 0}, "what": "one periodic stack of amorphous Ta₀.₉Sm₀.₁O₂.₄ and monolayer WS₂, with two interfaces", "formula": "Sm3Ta27W12H8O76S24", "method": "A stack is periodic, with one perfect trigonal prismatic sheet of 12 formula units between the two faces of a film of the insulator. The film was melted and quenched alone by the learned potential PET-MAD, with every mass set to 25 u, and four hydrogens on each face, which extra anions balance (two H₂O in an oxide). Restraints kept it within 21 Å, the anions apart, and each hydrogen on an anion near its face. That potential, with D3's dispersion, laid the sheet on the film and set the stack's height. Then r²SCAN+rVV10 relaxed its atoms for up to about eight steps at Γ, and r²SCAN at one other k-point lined up the sheet and the film's middle by the potentials at their atoms. The insulator's edges are medians over 6 cells of the glass alone, which PET-MAD quenched and r²SCAN relaxed. They are from PBE0 with 1/ε∞ of exact exchange, in one snapshot of PET-MAD's zero-point and 300 K vibrations. The sheet is cut from the 2H crystal, as r²SCAN+rVV10 relaxes that. Its edges are the free sheet's in HSE06, each moved as spin–orbit coupling moves r²SCAN's. The code is our DFT code, but for the crystal, the spin–orbit shifts and the glass's ε∞, which are VASP's.", "check_against_measurements": {"summary": "This method failed its check, against 20 barriers for holes by photoemission on MoS₂ and WS₂ of one or more layers. A change of insulator was 1.31 eV off (root mean square), where 0.5 was allowed and predicting no change gives 1.28. The values were 1.0 eV off, and the worst, one each of TiO₂ and ZnO, 2.5 eV. Three changes of channel on silica were 0.95 eV off, against 0.57. Six conduction edges by internal photoemission were from 0.4 eV too low to 1.4 eV too high. These figures are from before hydrogen was tethered to the anions in the melt. The channel's gap, which the barrier for electrons subtracts, is unchecked, as are the density, the permittivity and the bonds.", "properties": {}}, "known_limit": "Where our DFT code holds a lanthanide's 4f shell in the core, it uses pslibrary's PAW files with an added f projector. That projector was set by agreement with VASP, so a repeat in VASP isn't wholly independent.", "caveats": ["The barriers rest on the dipoles of the film's faces, which the potential and the assumed amount of hydrogen set, and the standard errors leave that out. The potential feels no long-range field, and nothing keeps a film unpolarised. So a stack's barriers are for the film's middle, between faces whose own can differ by 2 eV. An insulator that is grown on a sheet may meet it quite differently, and its screening of the sheet's gap isn't included.", "A stack has a gap if r²SCAN gives it over 0.3 eV at its one k-point. The others are averaged in, and the mean is unsound if they are the majority.", "The learned potential treated Sm as Y. DFT has Sm with its 4f shell in the core, so the edges leave out any 4f levels.", "By our own rule, a cell is partly crystallised if its cations' strongest Bragg peak is over half a perfect crystal's. Glassy ones have 0.15 to 0.4 of it, and some lie between.", "The hybrid's gaps of these glasses can miss those of real films by about 2 eV either way. Silica's is 9.9 eV against a measured 8.9 (Afanas'ev and Stesmans, 2000).", "The quick quench leaves defects in some films, such as molecules of water, or silicon with under four anions."], "this_stack": {"electron_barrier_ev": 0.748, "hole_barrier_ev": 2.836, "r2scan_gap_at_one_k_point_ev": 2.39}, "mean_of_all_stacks": {"electron_barrier_ev": 0.81, "hole_barrier_ev": 2.774, "percent_with_a_gap": 100.0}, "partly_crystallised": false, "strongest_bragg_peak_of_the_cations": 0.272, "closest_pair_across_without_hydrogen": {"atoms": "S–O", "angstrom": 2.92}, "hydrogens_on_no_anion": 0, "quench_ps": 14.1, "structure_from_learned_potential": {"lattice_angstrom": [[10.97, 0.0, 0.0], [-5.485, 9.5, 0.0], [0.0, 0.0, 24.151]], "sites_fractional": [["W", 0.1511, 0.6747, 0.063], ["S", 0.819, 0.3426, 0.9986], ["S", 0.8189, 0.3425, 0.1276], ["W", 0.3195, 0.0103, 0.0631], ["S", 0.9849, 0.6765, 0.9988], ["S", 0.9856, 0.6753, 0.1285], ["W", 0.1521, 0.176, 0.0636], ["S", 0.8189, 0.842, 0.9992], ["S", 0.8175, 0.842, 0.1287], ["W", 0.3192, 0.5089, 0.0634], ["S", 0.9858, 0.1755, 0.999], ["S", 0.9859, 0.1762, 0.1283], ["W", 0.4862, 0.8428, 0.0624], ["S", 0.1529, 0.5086, 0.9985], ["S", 0.1536, 0.5097, 0.1281], ["W", 0.486, 0.3426, 0.0633], ["S", 0.1494, 0.0073, 0.0002], ["S", 0.1532, 0.0099, 0.1284], ["W", 0.6521, 0.6756, 0.0636], ["S", 0.319, 0.3417, 0.9987], ["S", 0.3194, 0.3428, 0.1278], ["W", 0.8187, 0.009, 0.0637], ["S", 0.4859, 0.675, 0.9985], ["S", 0.4853, 0.6772, 0.1273], ["W", 0.6526, 0.1759, 0.0633], ["S", 0.3185, 0.843, 0.9982], ["S", 0.3187, 0.8431, 0.126], ["W", 0.8189, 0.5092, 0.0634], ["S", 0.487, 0.1765, 0.9988], ["S", 0.4857, 0.1766, 0.1276], ["W", 0.9842, 0.8412, 0.0644], ["S", 0.6524, 0.5094, 0.9986], ["S", 0.6515, 0.5091, 0.1282], ["W", 0.9858, 0.3426, 0.0634], ["S", 0.6533, 0.0097, 0.9984], ["S", 0.6507, 0.0084, 0.1279], ["O", 0.4311, 0.5883, 0.801], ["O", 0.6667, 0.9989, 0.5543], ["Ta", 0.5647, 0.5231, 0.7973], ["O", 0.5522, 0.3637, 0.2941], ["O", 0.6482, 0.8007, 0.2816], ["O", 0.6164, 0.0854, 0.3293], ["O", 0.1488, 0.1157, 0.8199], ["O", 0.4454, 0.7435, 0.6693], ["O", 0.5901, 0.0842, 0.443], ["Ta", 0.2631, 0.2867, 0.6901], ["Ta", 0.1594, 0.9746, 0.3202], ["O", 0.7186, 0.6256, 0.6237], ["O", 0.4069, 0.8462, 0.5718], ["O", 0.5967, 0.052, 0.6675], ["O", 0.1653, 0.144, 0.3066], ["O", 0.7055, 0.178, 0.752], ["Ta", 0.1979, 0.942, 0.6633], ["O", 0.3966, 0.804, 0.2432], ["Ta", 0.3513, 0.2001, 0.8271], ["O", 0.866, 0.9032, 0.7425], ["Ta", 0.3693, 0.649, 0.7389], ["O", 0.7652, 0.6427, 0.3282], ["O", 0.0683, 0.2285, 0.6803], ["O", 0.3096, 0.8472, 0.4717], ["O", 0.4987, 0.1147, 0.2518], ["O", 0.4981, 0.8581, 0.7717], ["Ta", 0.0317, 0.637, 0.7187], ["O", 0.9465, 0.4365, 0.7058], ["O", 0.6943, 0.5492, 0.4329], ["O", 0.4812, 0.3782, 0.8554], ["Ta", 0.6457, 0.2563, 0.2963], ["Ta", 0.1393, 0.4625, 0.5187], ["O", 0.3, 0.4555, 0.4914], ["O", 0.5905, 0.8528, 0.4699], ["O", 0.1032, 0.8404, 0.7437], ["O", 0.6266, 0.4172, 0.7533], ["O", 0.9944, 0.2829, 0.5234], ["O", 0.926, 0.2939, 0.3627], ["Ta", 0.3376, 0.1562, 0.5621], ["Ta", 0.1604, 0.7917, 0.5209], ["Ta", 0.7873, 0.2689, 0.684], ["Ta", 0.6333, 0.4791, 0.6767], ["O", 0.4507, 0.3299, 0.5227], ["O", 0.1681, 0.4255, 0.5946], ["O", 0.2121, 0.2095, 0.6047], ["O", 0.1093, 0.6134, 0.5454], ["Ta", 0.5093, 0.0192, 0.7466], ["O", 0.437, 0.1035, 0.7964], ["O", 0.9732, 0.602, 0.8077], ["O", 0.8152, 0.7987, 0.49], ["Ta", 0.5571, 0.8963, 0.6235], ["O", 0.1913, 0.9345, 0.5732], ["O", 0.446, 0.5195, 0.2273], ["Ta", 0.3061, 0.3017, 0.4588], ["Ta", 0.5018, 0.9489, 0.4998], ["O", 0.8551, 0.0654, 0.4493], ["O", 0.473, 0.1085, 0.5303], ["O", 0.4751, 0.5446, 0.3566], ["O", 0.1627, 0.2639, 0.4055], ["O", 0.3306, 0.0223, 0.3553], ["O", 0.0194, 0.7702, 0.4762], ["Ta", 0.0654, 0.2424, 0.3385], ["Ta", 0.8616, 0.7272, 0.4231], ["Ta", 0.6007, 0.4842, 0.3585], ["Ta", 0.0323, 0.9461, 0.7801], ["Ta", 0.0347, 0.2251, 0.6007], ["O", 0.7148, 0.869, 0.6357], ["O", 0.2023, 0.6445, 0.7543], ["O", 0.992, 0.8838, 0.6473], ["Sm", 0.6005, 0.2853, 0.4658], ["O", 0.8604, 0.2103, 0.6277], ["O", 0.9422, 0.6086, 0.3918], ["O", 0.3663, 0.1085, 0.6349], ["O", 0.0107, 0.8745, 0.3701], ["O", 0.8586, 0.6352, 0.7071], ["O", 0.0984, 0.4986, 0.4428], ["Sm", 0.3975, 0.6193, 0.2892], ["O", 0.3536, 0.3134, 0.7617], ["O", 0.4474, 0.3816, 0.6532], ["O", 0.4418, 0.8247, 0.3474], ["O", 0.4489, 0.3171, 0.4115], ["O", 0.8908, 0.0474, 0.3216], ["O", 0.3447, 0.9327, 0.705], ["Ta", 0.8142, 0.8446, 0.3108], ["O", 0.1852, 0.0802, 0.7119], ["O", 0.2148, 0.1266, 0.4952], ["O", 0.8218, 0.3828, 0.475], ["O", 0.942, 0.0454, 0.5629], ["Ta", 0.7986, 0.955, 0.5088], ["O", 0.9673, 0.8247, 0.8379], ["O", 0.8142, 0.3515, 0.2556], ["Ta", 0.9203, 0.4355, 0.4104], ["O", 0.1677, 0.4033, 0.2999], ["O", 0.314, 0.1041, 0.8956], ["O", 0.9756, 0.8796, 0.2601], ["O", 0.6995, 0.3457, 0.3717], ["O", 0.6183, 0.6317, 0.7212], ["O", 0.219, 0.8837, 0.2697], ["O", 0.7612, 0.8211, 0.3886], ["O", 0.6909, 0.3466, 0.6502], ["O", 0.2888, 0.471, 0.7056], ["Ta", 0.4132, 0.944, 0.3009], ["O", 0.1236, 0.7322, 0.6545], ["Ta", 0.81, 0.7883, 0.6734], ["O", 0.7098, 0.6501, 0.8394], ["Sm", 0.6743, 0.973, 0.3877], ["H", 0.4557, 0.4382, 0.2334], ["H", 0.9058, 0.3654, 0.2637], ["H", 0.9803, 0.8116, 0.2361], ["H", 0.3516, 0.8068, 0.209], ["H", 0.9678, 0.6842, 0.8242], ["H", 0.2286, 0.0421, 0.9153], ["H", 0.8124, 0.7255, 0.8426], ["H", 0.0449, 0.5947, 0.8282]]}, "structure_after_r2scan": {"lattice_angstrom": [[10.97, 0.0, 0.0], [-5.485, 9.5, 0.0], [0.0, 0.0, 24.151]], "sites_fractional": [["W", 0.1198, 0.6862, 0.064], ["S", 0.7865, 0.3527, 0.999], ["S", 0.7861, 0.3531, 0.1288], ["W", 0.2874, 0.0209, 0.0641], ["S", 0.9533, 0.6866, 0.9991], ["S", 0.9532, 0.6861, 0.1292], ["W", 0.12, 0.187, 0.0641], ["S", 0.7866, 0.853, 0.9993], ["S", 0.786, 0.8526, 0.1295], ["W", 0.2868, 0.5194, 0.064], ["S", 0.9529, 0.1864, 0.9993], ["S", 0.9534, 0.1865, 0.1294], ["W", 0.4537, 0.8529, 0.0637], ["S", 0.1198, 0.5196, 0.9992], ["S", 0.1204, 0.5198, 0.1293], ["W", 0.4535, 0.3535, 0.0643], ["S", 0.1188, 0.0192, 0.9997], ["S", 0.1204, 0.0204, 0.1291], ["W", 0.6199, 0.6859, 0.0642], ["S", 0.2869, 0.3529, 0.9989], ["S", 0.2863, 0.3529, 0.1292], ["W", 0.7866, 0.0196, 0.0643], ["S", 0.4535, 0.6858, 0.9989], ["S", 0.4534, 0.6861, 0.1286], ["W", 0.62, 0.1863, 0.0644], ["S", 0.2866, 0.8533, 0.999], ["S", 0.2866, 0.8534, 0.1282], ["W", 0.7865, 0.5197, 0.0638], ["S", 0.455, 0.1879, 0.9997], ["S", 0.4534, 0.1872, 0.1293], ["W", 0.9527, 0.8526, 0.0644], ["S", 0.6198, 0.5196, 0.9989], ["S", 0.621, 0.5198, 0.129], ["W", 0.9532, 0.353, 0.0642], ["S", 0.6205, 0.0201, 0.9991], ["S", 0.6197, 0.0192, 0.1292], ["O", 0.4267, 0.5648, 0.797], ["O", 0.6671, 0.9869, 0.5559], ["Ta", 0.5618, 0.502, 0.796], ["O", 0.5732, 0.3744, 0.2973], ["O", 0.6685, 0.8084, 0.2868], ["O", 0.6368, 0.1053, 0.331], ["O", 0.1436, 0.0958, 0.821], ["O", 0.4376, 0.7187, 0.6626], ["O", 0.6119, 0.0979, 0.4464], ["Ta", 0.2699, 0.2556, 0.6858], ["Ta", 0.1799, 0.9836, 0.3192], ["O", 0.7237, 0.619, 0.6216], ["O", 0.402, 0.8391, 0.5675], ["O", 0.593, 0.0387, 0.6644], ["O", 0.1853, 0.1537, 0.3075], ["O", 0.699, 0.1552, 0.7502], ["Ta", 0.1866, 0.9231, 0.6647], ["O", 0.4231, 0.824, 0.2409], ["Ta", 0.3452, 0.1761, 0.8266], ["O", 0.8635, 0.8838, 0.7441], ["Ta", 0.3672, 0.6209, 0.7324], ["O", 0.7857, 0.647, 0.3306], ["O", 0.0781, 0.2093, 0.6766], ["O", 0.3281, 0.8612, 0.4681], ["O", 0.5329, 0.1351, 0.2497], ["O", 0.4944, 0.8363, 0.7657], ["Ta", 0.0297, 0.6181, 0.7167], ["O", 0.9383, 0.4164, 0.7063], ["O", 0.7176, 0.5558, 0.4349], ["O", 0.4771, 0.3562, 0.853], ["Ta", 0.6756, 0.2754, 0.2963], ["Ta", 0.1581, 0.4643, 0.5168], ["O", 0.327, 0.4681, 0.4957], ["O", 0.6001, 0.8541, 0.4687], ["O", 0.1022, 0.8194, 0.7435], ["O", 0.63, 0.4054, 0.7505], ["O", 0.037, 0.2751, 0.5156], ["O", 0.9355, 0.2825, 0.3688], ["Ta", 0.3513, 0.1615, 0.5646], ["Ta", 0.1868, 0.8014, 0.522], ["Ta", 0.7813, 0.2508, 0.6823], ["Ta", 0.6404, 0.4704, 0.6741], ["O", 0.4658, 0.3363, 0.5272], ["O", 0.1474, 0.4306, 0.5958], ["O", 0.2223, 0.2266, 0.5947], ["O", 0.1204, 0.6171, 0.5382], ["Ta", 0.5044, 0.9985, 0.7443], ["O", 0.4247, 0.0749, 0.7943], ["O", 0.9756, 0.5806, 0.8057], ["O", 0.8268, 0.7909, 0.4935], ["Ta", 0.5483, 0.8807, 0.6215], ["O", 0.211, 0.9382, 0.5782], ["O", 0.4637, 0.526, 0.23], ["Ta", 0.3239, 0.3081, 0.4623], ["Ta", 0.5162, 0.9545, 0.4983], ["O", 0.8713, 0.0615, 0.455], ["O", 0.4891, 0.1121, 0.538], ["O", 0.4961, 0.5568, 0.3599], ["O", 0.1847, 0.2709, 0.4079], ["O", 0.3533, 0.0363, 0.3535], ["O", 0.0483, 0.793, 0.478], ["Ta", 0.0818, 0.2437, 0.3413], ["Ta", 0.8882, 0.7348, 0.4255], ["Ta", 0.6182, 0.492, 0.3618], ["Ta", 0.0286, 0.9244, 0.7817], ["Ta", 0.0413, 0.2257, 0.5988], ["O", 0.7097, 0.8572, 0.6365], ["O", 0.2014, 0.6201, 0.7476], ["O", 0.988, 0.8705, 0.6472], ["Sm", 0.6279, 0.3041, 0.4727], ["O", 0.8625, 0.2022, 0.6259], ["O", 0.9671, 0.6162, 0.3961], ["O", 0.3424, 0.1226, 0.6452], ["O", 0.0348, 0.8789, 0.37], ["O", 0.8579, 0.6203, 0.7051], ["O", 0.1226, 0.4999, 0.4397], ["Sm", 0.4067, 0.6269, 0.2909], ["O", 0.3553, 0.2879, 0.7586], ["O", 0.4578, 0.3788, 0.6496], ["O", 0.4649, 0.8437, 0.3457], ["O", 0.4693, 0.3293, 0.4155], ["O", 0.9112, 0.0503, 0.3241], ["O", 0.3461, 0.9199, 0.6971], ["Ta", 0.8352, 0.8454, 0.3124], ["O", 0.1702, 0.0538, 0.7165], ["O", 0.2411, 0.1272, 0.4957], ["O", 0.8559, 0.39, 0.4789], ["O", 0.9411, 0.0384, 0.5662], ["Ta", 0.8029, 0.9428, 0.5114], ["O", 0.9665, 0.7992, 0.8384], ["O", 0.8466, 0.3726, 0.2578], ["Ta", 0.9407, 0.4382, 0.4114], ["O", 0.1729, 0.4054, 0.3022], ["O", 0.3093, 0.0785, 0.8945], ["O", 0.9959, 0.8847, 0.2618], ["O", 0.728, 0.3601, 0.3735], ["O", 0.6181, 0.6197, 0.7191], ["O", 0.2459, 0.9016, 0.2672], ["O", 0.7911, 0.8294, 0.3914], ["O", 0.689, 0.3312, 0.6469], ["O", 0.2957, 0.4462, 0.7002], ["Ta", 0.4395, 0.9642, 0.2985], ["O", 0.1167, 0.7148, 0.6521], ["Ta", 0.8038, 0.7761, 0.6735], ["O", 0.7061, 0.6323, 0.8375], ["Sm", 0.7018, 0.9869, 0.3862], ["H", 0.4813, 0.4486, 0.2338], ["H", 0.9358, 0.3755, 0.2569], ["H", 0.0054, 0.8449, 0.2275], ["H", 0.3705, 0.8238, 0.2085], ["H", 0.9715, 0.6619, 0.8239], ["H", 0.2248, 0.0263, 0.9162], ["H", 0.8107, 0.7023, 0.8416], ["H", 0.0437, 0.567, 0.8259]]}, "definitions": "The barrier for holes is the channel's valence edge less the insulator's, and that for electrons is the insulator's conduction edge less the channel's. By our own rule, the glass's valence edge passes over one filled level for every 20 anions, which in oxides usually puts it 0.2 to 0.7 eV under the highest, and with nitrogen can put it further. Its conduction edge passes over up to as many empty levels that are spread over fewer than ten atoms.", "run_times": ["r²SCAN and HSE06 on the channel in our DFT code, 2 runs (3 to 12 atoms): 22 to 28 s each on 16 vCPUs (AMD EPYC, Intel Xeon).", "melt, quench and vibrations of the glass with PET-MAD, 6 runs (102 atoms): 1,715 to 2,418 s each on 4 vCPUs (AMD EPYC).", "r²SCAN relaxation of the glass in our DFT code, 6 runs (102 atoms): 250 to 516 s each on 16 vCPUs (AMD EPYC, Intel Xeon).", "levels of the glass in our DFT code, once with HSE06 and twice with dielectric-dependent PBE0, 6 runs (102 atoms): 305 to 469 s each on 16 vCPUs (AMD EPYC, Intel Xeon).", "melt and quench of the film with PET-MAD, 16 runs (114 atoms): 1,420 to 2,032 s each on 4 vCPUs (AMD EPYC).", "relaxation of the sheet on the film with PET-MAD and D3, 16 runs (150 atoms): 316 to 597 s each on 4 vCPUs (AMD EPYC).", "r²SCAN+rVV10 relaxation of the stack in our DFT code, 16 runs (150 atoms): 61 to 243 s each on 16 vCPUs (AMD EPYC, Intel Xeon)."]}